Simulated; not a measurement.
{"material": "amorphous Ge₂₆S₇₄", "family": "infrared chalcogenide glasses", "design": {"base": "S", "second": "Ge", "second_percent": 26, "third": null, "third_percent": 0, "fourth": null, "fourth_percent": 0}, "nominal_atomic_percent": {"Ge": 26.0, "S": 74.0}, "method": "One cell of this glass, which learned potentials quenched from the melt and DFT then relaxed. One cell's values scatter about the glass's. The melts were cooled under a load, which was chosen to bring six trial glasses near their measured densities. So fast a quench leaves more disorder than a real glass has, and the composition may really crystallise or unmix. VASP then calculated the cells in r²SCAN+rVV10 at one k-point, without spin. A cell counts as relaxed if no force is over 0.15 eV/Å. A learned potential proposes how the ions follow a strain or a field, and directions in which it slides are pinned. That can leave one cell's modulus a fifth too high. The moduli are Voigt's averages, an upper bound. Neighbours are counted within 0.4 Å of the sum of their covalent radii but not across four-membered rings, and their means are over the atoms. The mean bond length averages each kind of bond's median. The formation energy is from the elements' crystals and molecules, whose runs had their own cutoff and k-meshes, with no correction. The electrons' responses are plain r²SCAN's. The spectrum is of independent electrons on a finer mesh, with the empty bands raised by HSE06's shift. Tauc's line is fitted where α is 100,000 to 400,000 per cm. The index is at 1550 nm, from that spectrum alone. The index leaves out the defects' absorption, below the Tauc gap or under 0.25 eV in r²SCAN. A nearly gapless cell's index can be a fifth from the others'.", "check_against_measurements": {"summary": "Against measurements on chalcogenide films and glasses, this method's mean error, and its root-mean-square error in a change, were: density 3% low and 4% (32 cases, and 1 with no value); Young's modulus 14% low and 20% (32 cases); index 7% high and 11% (18 cases); dielectric constant κ 4% high and 24% (8 cases, and 2 with no value); Tauc gap 22% low and 29% (27 cases). Over amorphous materials of all sorts, they were 1% high and 2% for 50 bond lengths, and 1% high and 13% for 53 coordination numbers. Between like materials the Tauc gap did no better than predicting no change. There were too few cases to judge dielectric constant κ. No formation energy or thermal conductivity was compared.", "properties": {"density": {"bar": "met", "least_change_taken_as_resolved": "10%"}, "Young's modulus": {"bar": "missed, with an error in a change of 20%, against a bar of 13% and 44% for predicting no change", "least_change_taken_as_resolved": "22%"}, "refractive index": {"bar": "missed, with an error in a change of 11%, against a bar of 3.5% and 22% for predicting no change", "least_change_taken_as_resolved": "13%"}, "mean bond length": {"bar": "missed, with an error in a change of 2.7% among films, against a bar of 2% and 22% for predicting no change", "least_change_taken_as_resolved": "4%"}, "mean coordination number": {"bar": "missed, with an error in a change of 13% (15% among films), against a bar of 10% and 69% for predicting no change", "least_change_taken_as_resolved": "17%"}}, "failed": {"Tauc gap, between like materials": "an error in a change of 29%, against a bar of 9% and 24% for predicting no change"}}, "atoms_in_the_cell": {"Ge": 26, "S": 74}, "density_g_per_cm3": 2.522, "youngs_modulus_gpa": 10.078, "mean_coordination": 2.52, "mean_bond_length_angstrom": 2.206, "formation_energy_ev_per_atom": -0.218, "static_dielectric_constant": 5.536, "refractive_index": 2.041, "tauc_gap_ev": 2.136, "bulk_modulus_gpa": 9.611, "shear_modulus_gpa": 3.803, "electronic_dielectric_constant": 4.202, "hse06_gap_between_levels_at_gamma_ev": 2.97, "failures": [], "structure_from_the_learned_potential": {"cubic_cell_side_angstrom": 14.029, "positions_angstrom": {"Ge": [[2.639, 3.254, 8.835], [9.691, 0.544, 4.763], [9.205, 1.71, 11.698], [6.412, 7.692, 13.872], [10.721, 2.943, 2.48], [2.188, 9.052, 7.875], [9.569, 8.743, 0.89], [2.927, 3.131, 0.811], [10.506, 9.9, 6.565], [12.126, 13.7, 12.334], [0.23, 13.342, 9.745], [11.452, 6.542, 7.337], [8.087, 5.725, 7.045], [2.823, 6.534, 9.175], [6.765, 13.476, 13.211], [8.305, 12.38, 5.976], [0.014, 7.921, 5.473], [12.837, 0.338, 3.398], [9.029, 3.006, 9.121], [5.315, 5.1, 1.839], [2.718, 12.448, 8.506], [7.031, 9.29, 6.257], [3.766, 13.656, 0.748], [8.732, 5.499, 1.151], [11.488, 10.657, 13.914], [0.417, 12.385, 0.63]], "S": [[9.131, 2.544, 3.985], [13.999, 4.293, 13.77], [7.486, 3.655, 7.662], [10.186, 6.929, 1.987], [8.243, 7.243, 8.738], [10.463, 8.969, 12.873], [12.043, 10.547, 5.065], [13.557, 7.257, 1.422], [3.755, 3.651, 6.89], [4.919, 5.797, 9.603], [12.317, 4.381, 3.148], [11.426, 1.755, 12.06], [8.127, 1.168, 13.573], [12.393, 12.443, 10.501], [2.135, 12.602, 10.658], [8.984, 8.944, 5.28], [1.632, 7.277, 4.018], [4.202, 2.678, 10.365], [6.084, 6.126, 6.037], [4.589, 6.991, 0.915], [7.405, 9.185, 1.141], [7.301, 5.156, 2.808], [13.171, 3.29, 4.663], [5.75, 8.331, 11.828], [9.02, 12.633, 3.877], [6.731, 8.566, 8.376], [9.946, 3.742, 0.553], [9.998, 5.695, 5.87], [10.574, 12.636, 13.467], [8.75, 3.827, 11.175], [2.377, 1.109, 1.601], [5.886, 11.398, 10.761], [11.811, 0.164, 5.391], [12.297, 8.673, 4.272], [5.11, 3.336, 0.473], [13.683, 10.531, 13.659], [1.41, 4.92, 9.644], [4.878, 10.194, 12.051], [4.413, 0.45, 6.227], [3.753, 10.622, 7.795], [13.948, 6.366, 13.642], [7.598, 12.067, 11.684], [3.125, 2.014, 5.828], [0.464, 9.729, 6.696], [9.683, 11.657, 7.594], [4.66, 0.085, 12.786], [10.654, 10.365, 1.916], [2.241, 4.581, 2.376], [1.159, 8.223, 2.264], [3.018, 7.175, 7.042], [5.959, 7.835, 4.906], [11.161, 3.46, 8.543], [0.666, 12.693, 7.649], [11.404, 8.623, 8.143], [1.905, 8.391, 9.998], [3.943, 4.654, 3.536], [4.279, 0.031, 8.226], [13.951, 1.537, 9.724], [13.692, 12.404, 2.764], [2.57, 11.764, 0.679], [5.464, 13.603, 2.19], [7.807, 6.071, 13.25], [1.763, 3.658, 12.998], [1.109, 1.84, 8.067], [4.564, 4.543, 11.168], [6.65, 12.328, 1.107], [11.217, 5.389, 9.256], [0.357, 1.916, 3.769], [8.258, 0.516, 6.483], [13.498, 6.07, 6.58], [0.035, 0.139, 13.38], [6.323, 11.383, 6.0], [11.421, 0.949, 1.802], [8.769, 0.842, 9.682]]}}, "structure_relaxed_by_dft": {"cubic_cell_side_angstrom": 14.104, "positions_angstrom": {"Ge": [[2.657, 3.192, 8.783], [9.694, 0.541, 4.776], [9.241, 1.744, 11.716], [6.454, 7.718, 13.976], [10.723, 2.954, 2.465], [2.248, 9.04, 7.948], [9.653, 8.794, 0.88], [2.989, 3.211, 0.886], [10.54, 9.923, 6.562], [12.162, 13.815, 12.416], [0.245, 13.427, 9.854], [11.511, 6.537, 7.294], [8.145, 5.722, 7.024], [2.977, 6.511, 9.216], [6.717, 13.643, 13.236], [8.313, 12.417, 5.973], [0.039, 7.993, 5.537], [12.868, 0.375, 3.416], [9.083, 2.998, 9.102], [5.391, 5.152, 1.926], [2.718, 12.456, 8.615], [7.07, 9.293, 6.268], [3.76, 13.809, 0.774], [8.795, 5.534, 1.141], [11.548, 10.77, 14.014], [0.409, 12.527, 0.621]], "S": [[9.128, 2.529, 3.968], [0.051, 4.339, 13.965], [7.523, 3.645, 7.651], [10.306, 6.955, 1.923], [8.346, 7.252, 8.685], [10.55, 9.072, 12.945], [12.086, 10.616, 5.096], [13.707, 7.326, 1.532], [3.687, 3.596, 6.793], [5.053, 5.772, 9.701], [12.299, 4.393, 3.147], [11.459, 1.799, 12.136], [8.146, 1.219, 13.587], [12.449, 12.545, 10.597], [2.133, 12.615, 10.774], [9.026, 8.946, 5.269], [1.721, 7.417, 4.106], [4.314, 2.61, 10.225], [6.133, 6.116, 6.04], [4.639, 7.027, 0.968], [7.48, 9.232, 1.13], [7.403, 5.279, 2.853], [13.078, 3.293, 4.698], [5.7, 8.358, 11.956], [9.025, 12.704, 3.87], [6.793, 8.556, 8.384], [9.955, 3.747, 0.524], [10.046, 5.701, 5.821], [10.622, 12.748, 13.578], [8.836, 3.87, 11.149], [2.392, 1.186, 1.672], [5.727, 11.451, 10.911], [11.82, 0.159, 5.395], [12.404, 8.746, 4.317], [5.192, 3.381, 0.561], [13.75, 10.651, 13.758], [1.53, 4.906, 9.644], [4.843, 10.217, 12.246], [4.545, 0.414, 6.382], [3.788, 10.655, 7.899], [14.087, 6.42, 13.844], [7.478, 12.22, 11.679], [3.167, 1.835, 5.86], [0.487, 9.756, 6.836], [9.674, 11.669, 7.602], [4.624, 0.263, 12.884], [10.719, 10.415, 1.945], [2.308, 4.699, 2.432], [1.212, 8.343, 2.358], [3.135, 7.196, 7.08], [6.002, 7.836, 4.921], [11.215, 3.43, 8.485], [0.676, 12.76, 7.756], [11.47, 8.623, 8.11], [2.034, 8.352, 10.073], [4.0, 4.719, 3.616], [4.288, 14.079, 8.365], [14.051, 1.563, 9.824], [13.725, 12.514, 2.749], [2.565, 11.909, 0.647], [5.483, 13.664, 2.187], [7.835, 6.095, 13.323], [1.824, 3.735, 13.142], [0.976, 1.89, 8.088], [4.6, 4.418, 11.165], [6.633, 12.426, 1.018], [11.279, 5.352, 9.206], [0.284, 1.967, 3.861], [8.259, 0.484, 6.506], [13.571, 6.081, 6.546], [0.006, 0.211, 13.453], [6.34, 11.39, 5.965], [11.479, 0.977, 1.787], [8.8, 0.841, 9.713]]}}, "run_times": ["melt and quench on a learned NEP in LAMMPS, and an anneal on PET-MAD-S 1.6, 6 runs (100 atoms): 730 to 1,422 s each on 4 vCPUs (AMD EPYC, Intel Xeon).", "r²SCAN+rVV10 relaxation in VASP, 6 runs (100 atoms): 271 to 525 s each on 16 vCPUs (AMD EPYC, Intel Xeon).", "r²SCAN response to a field in VASP, 4 runs (100 atoms): 1,043 to 2,487 s each on 16 vCPUs (AMD EPYC, Intel Xeon).", "r²SCAN+rVV10 force constants in VASP, 4 runs (100 atoms): 510 to 823 s each on 16 vCPUs (Intel Xeon).", "r²SCAN+rVV10 elastic constants in VASP, 5 runs (100 atoms): 798 to 1,276 s each on 16 vCPUs (AMD EPYC, Intel Xeon).", "HSE06 levels in VASP, 4 runs (100 atoms): 153 to 191 s each on 16 vCPUs (AMD EPYC, Intel Xeon).", "r²SCAN optical spectrum in VASP, 4 runs (100 atoms): 481 to 1,083 s each on 16 vCPUs (AMD EPYC, Intel Xeon).", "r²SCAN+rVV10 elastic constants in VASP, with no result: 1,301 s on 16 vCPUs (AMD EPYC)."]}